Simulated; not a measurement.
{"formula": "Sr2CaAg", "space_group": "Pnma", "property": "Bader charges", "method": {"name": "r²SCAN, with Bader's analysis of the density", "program": "our DFT code", "known_error": "In our tests on over 100 crystals, our DFT code's and VASP's mean charges of an element differed by 0.01 e in the median, and by about 0.3 e at most, in perchlorates, where our DFT code's match a calculation with all the electrons."}, "notes": ["A Bader charge is not an oxidation state: in a salt it's usually smaller, and in an alloy it also counts how the atoms share the space.", "Our own script averages the atoms' charges, and gives any maximum of the density on a bond between two like atoms of a non-metal or metalloid to those atoms.", "Electrons between the atoms, as in an electride, count as an atom's unless the density has a maximum there."], "structure": {"cell": {"a": 8.168, "b": 10.715, "c": 7.356}, "sites": [["Sr", "8d", 0.1783, 0.0658, 0.1682], ["Ca", "4c", 0.0405, 0.25, 0.6543], ["Ag", "4c", 0.3757, 0.25, 0.4689]], "relaxed_in": "r²SCAN", "starting_structure": "a calculated one from the Alexandria database"}, "values": {"mean_charges_e": {"Sr": 1.05, "Ca": 0.5, "Ag": -2.6}, "mean_basin_volumes_Å3": {"Sr": 29.6, "Ca": 37.4, "Ag": 64.3}}, "ground_state": {"method": "r²SCAN", "program": "our DFT code", "energy_above_hull_meV_per_atom": 13, "magnetic_order": "none"}, "run_times": {"this_property": ["Our DFT code, r²SCAN single point with Bader charges (16 atoms, 144 k-points): 27 s on 16 vCPUs (AMD EPYC)."]}}